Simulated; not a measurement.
{"formula": "YSiO2N", "space_group": "C2/c", "property": "point defect", "of": {"defect": "O vacancy", "site": ["O", "8f", 0.1383, 0.1535, 0.1982]}, "method": {"name": "r²SCAN supercell at one k-point, searched from several starting structures in PBEsol, corrected for its size, and set against HSE06's band edges", "program": "VASP 6.6.1, with our DFT code for the band edges and the permittivity, and pydefect 0.10.1 for the correction", "known_error": "Seven anion vacancies' levels were 0.6 eV from measured ones on average; formation energies were 0.5 eV off for Schottky and Frenkel pairs, nearly all in halides, and a like calculation of neutral oxygen vacancies was 0.8 eV off."}, "notes": ["The remaining notes are on the crystal's structure and ground state.", "The gap in r²SCAN is typically 20 to 30% too narrow, by our tests."], "caution": "Some of these results are doubtful; see the notes after them.", "structure": {"cell": {"a": 7.03, "b": 12.197, "c": 18.19, "beta": 90.86}, "sites": [["Y", "4a", 0, 0, 0], ["Y", "4e", 0, 0.0084, 0.25], ["Y", "4e", 0, 0.3186, 0.25], ["Y", "4e", 0, 0.6551, 0.25], ["Y", "8f", 0.0196, 0.3344, 0.5006], ["Si", "8f", 0.0798, 0.1722, 0.6288], ["Si", "8f", 0.205, 0.2106, 0.1211], ["Si", "8f", 0.2161, 0.4562, 0.125], ["O", "8f", 0.1383, 0.1535, 0.1982], ["O", "8f", 0.1435, 0.1555, 0.042], ["O", "8f", 0.1641, 0.4841, 0.7028], ["O", "8f", 0.1663, 0.483, 0.5465], ["O", "8f", 0.1942, 0.1769, 0.708], ["O", "8f", 0.1966, 0.175, 0.5516], ["N", "8f", 0.0421, 0.0524, 0.8732], ["N", "8f", 0.0538, 0.2888, 0.8746], ["N", "8f", 0.0966, 0.3355, 0.123]], "relaxed_in": "r²SCAN", "starting_structure": "a measured one from the Crystallography Open Database"}, "values": {"host_band_gap_eV": 5.77, "stable_charges": [2, 1, 0], "further_charges_may_be_stable": true, "transition_levels": [{"charges": "+2/+1", "above_valence_band_eV": 2.52, "below_conduction_band_eV": 3.25}, {"charges": "+1/0", "above_valence_band_eV": 2.81, "below_conduction_band_eV": 2.96}], "formation_energy_with_fermi_level_at_valence_band_top_eV": {"+2": -4.27, "+1": -1.76, "0": 1.06}, "formation_energy_with_fermi_level_in_mid_gap_eV": 1.06, "growth_for_these_energies": {"favours_the_defect": "most", "chemical_potentials_from_elements_at_0_K_eV": {"O": -4.95}, "in_equilibrium_with": ["elemental Si", "solid Si₃N₄ from the Materials Project", "solid Y₂O₃ from the Materials Project"]}, "opposite_growth": {"chemical_potentials_from_elements_at_0_K_eV": {"O": -4.13}, "in_equilibrium_with": ["N₂ gas at 1000 K and 1 bar", "solid Si₃N₄ from the Materials Project", "solid Y₂SiO₅ from the Materials Project"], "adds_to_formation_energy_eV": 0.82}, "unpaired_electrons": {"+2": 0, "+1": 1, "0": 0}, "capture_of_a_carrier": {"charge_before": 1, "captures": "electron", "zero_phonon_line_eV": 2.96, "relaxation_energy_eV": 1.51, "mean_phonon_energy_meV": 63, "huang_rhys_factor": null, "classical_barrier_to_nonradiative_capture_eV": 0.35, "emission_peak_if_radiative_eV": 1.45, "emission_width_at_300_K_eV": 0.79}}, "ground_state": {"method": "r²SCAN", "program": "our DFT code", "energy_above_hull_meV_per_atom": 0, "magnetic_order": "none"}, "notes_on_the_results": {"notes": ["By its imaginary polar vibration the perfect crystal would distort at 0 K, and these numbers are for the undistorted form.", "Charges from +2 to −4 were calculated, in a supercell of 180 atoms whose images lie 12.2 Å apart. There, at one mean-value k-point, away from Γ, VASP relaxed 16 defect structures with PBEsol, and then, with r²SCAN, the best at each charge that the defect held. A relaxation stops, often at its first step in the second functional, once it is predicted to gain under 4 meV more in the first or 8 meV in the second, and that gain is counted. One that runs out of steps may have up to 50 meV left. The size correction (after Kumagai and Oba) uses a static permittivity taken as 11 to 32 by axis. In our DFT code's perturbation theory with r²SCAN a polar vibration is imaginary, at 31i cm⁻¹, so the crystal has no static permittivity of its own, and that vibration is taken as real and very soft. Of three sites it is on the one that is lowest at a charge of +2, by 0.16 and 0.68 eV in PBEsol. Its other charges were started only there, and on another site its levels may differ. Of the six sites that O has, only three were calculated.", "Aligned by the mean electrostatic potential, HSE06's valence-band top lies 0.67 eV below r²SCAN's, and its conduction-band bottom 0.31 eV above r²SCAN's, whose gap is 4.80 eV with the supercell's settings. Unless it is said below, a deep level stays put while those edges move, so its depth changes by that edge's shift.", "At a charge of +2, its nearest Si (at first 1.64 Å away) moves about 0.3 Å outwards. At a charge of +1, with one unpaired electron and 36% of the atoms' spin on one Si, its nearest Si (at first 1.64 Å away) moves about 0.05 Å inwards. At a charge of 0, its nearest Si (at first 1.64 Å away) moves about 0.2 Å inwards. At a charge of −2, with two unpaired electrons and 75% of the atoms' spin on three Y, its nearest Si (at first 1.64 Å away) moves about 0.2 Å inwards. At a charge of −4, its nearest Si (at first 1.64 Å away) moves about 0.25 Å inwards.", "At a charge of +1 the defect can capture an electron from the conduction-band bottom, which frees 2.96 eV. The atoms then move, by 7.2 amu^½ Å in mass-weighted distance, and give 1.51 eV to phonons, so the emission peaks at 1.45 eV. Of that relaxation, 0.35 eV is the correction for the cell's size, mostly for the ions' polarisation beyond it. The motion and its forces are only those within the cell. By the forces that set off that motion, the phonons' mean energy is 63 meV, and so the Huang–Rhys factor is 24. That makes the band 0.73 eV wide at half its height in the cold, and 0.79 eV at 300 K. The two states' parabolas cross 0.35 eV up, which is the classical barrier to capture without light. Any error in HSE06's gap passes into these energies. Stiff modes rule the phonons' mean energy, and far softer ones the atoms' motion, so that Huang–Rhys factor can't be trusted. The electron is taken from its band's edge, though by this method it first traps itself in this crystal, by 0.35 eV, which would lower the zero-phonon line by as much. In our tests in GaN, this method's emission peaks were 0.15 to 0.9 eV too low.", "At a charge of −4 the defect has more electrons than its kind usually holds. The extra electrons may be trapped on the host's atoms beside it, and no run shows whether they would be lower if trapped far away.", "At a charge of −2, but for the move of the conduction-band bottom to HSE06's, electrons are bound hardly more deeply than in the perfect crystal, if at all, and may lie on the host. So that charge isn't counted. At a charge of −4, but for the move of the conduction-band bottom to HSE06's, electrons are bound hardly more deeply than in the perfect crystal, if at all, and may lie on the host. So that charge isn't counted. At a charge of +2, the Si that has lost its O may regain a fourth bond by sharing an anion from nearby. Two thirds of such vacancies relaxed to that form in our runs, but no starting structure had it, and this one may have missed it. Of eight that missed it and were repeated in a larger supercell, two reached it there, in zircon-type YVO₄ and ScVO₄, and their energies fell by 1.7 and 1.0 eV. So here the energy at +2 may be too high, and a level too low or missing. Whether a charge more negative than 0 is stable isn't known, since that turns on an energy that this method can't give.", "These numbers aren't settled, and are only for information. With the Fermi level at the valence-band top, the formation energy came out at 6.20 eV at a charge of −1, 11.28 eV at −2, 16.54 eV at −3 and 21.79 eV at −4. Counted from the valence-band top, the runs put the level (0/−2) at 5.11 eV and the level (−2/−4) at 5.26 eV.", "N₂ and O₂ are taken as no richer than at 1000 K and 1 bar, and all else is at 0 K. With the Fermi level less than 2.14 eV above the valence-band top its energy is below zero, so it would form until it had pushed the Fermi level back.", "Each charge's spin was chosen at a k-point that splits degenerate levels, and in PBEsol unless another came close there, so a higher one may be the true one. HSE06 often makes so wide a gap too narrow, by a few tenths of an eV or, in the widest, by over 2 eV, so levels may lie further from one edge or both than is given, and one just inside the true gap may be missed. The edges' error also passes into the formation energies of charged states, and of those with a shallow or localised carrier."]}, "run_times": {"this_property": ["Our DFT code, r²SCAN single point (60 atoms, 12 k-points): 6 s on 16 vCPUs (AMD EPYC).", "Our DFT code, HSE06 single point with band energies (60 atoms, 9 k-points, bands at 4 k-points): 9.0 min on 16 vCPUs (AMD EPYC).", "Our DFT code, r²SCAN single point with band energies (60 atoms, 30 k-points, bands at 4 k-points): 13 s on 16 vCPUs (AMD EPYC).", "Our DFT code, r²SCAN DFPT Γ-point phonons, permittivity and Born charges with their ground state (60 atoms, 12 k-points, further k-points of its own for the field's response): 3.6 min on 16 vCPUs (AMD EPYC).", "pydefect, finite-size charge corrections, 22 runs: 2 to 4 s each on 4 vCPUs, summing to 70 s.", "Its runs, timed or not, include those on the perfect crystal, and any on an element, but not those behind its hull of competing phases."]}}